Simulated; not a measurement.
{"formula": "Sr3MoO6", "space_group": "P2_1/c", "property": "Bader charges", "method": {"name": "r²SCAN, with Bader's analysis of the density", "program": "our DFT code", "known_error": "In our tests on over 100 crystals, our DFT code's and VASP's mean charges of an element differed by 0.01 e in the median, and by about 0.3 e at most, in perchlorates, where our DFT code's match a calculation with all the electrons."}, "notes": ["A Bader charge is not an oxidation state: in a salt it's usually smaller, and in an alloy it also counts how the atoms share the space.", "Our own script averages the atoms' charges, and gives any maximum of the density on a bond between two like atoms of a non-metal or metalloid to those atoms.", "The remaining notes are on the crystal's structure and ground state.", "The gap in r²SCAN is typically 20 to 30% too narrow, by our tests."], "values": {"mean_charges_e": {"Sr": 1.61, "Mo": 2.89, "O": -1.29}, "mean_basin_volumes_Å3": {"Sr": 16.6, "Mo": 8.4, "O": 14.8}}, "structure": {"cell": {"a": 5.81, "b": 6.068, "c": 10.153, "beta": 124.81}, "sites": [["Sr", "2a", 0, 0, 0], ["Sr", "4e", 0.2601, 0.0533, 0.7455], ["Mo", "2d", 0.5, 0, 0.5], ["O", "4e", 0.1804, 0.0461, 0.2828], ["O", "4e", 0.2761, 0.673, 0.0453], ["O", "4e", 0.3985, 0.237, 0.0645]], "relaxed_in": "r²SCAN", "starting_structure": "a calculated one from the Alexandria database"}, "ground_state": {"method": "r²SCAN", "program": "our DFT code", "energy_above_hull_meV_per_atom": 13, "magnetic_order": "none"}, "notes_on_the_results": {"notes": ["The remaining notes are on the crystal's structure and ground state.", "The crystal lies 13 meV per atom above another structure of this formula, one built by analogy with a form of Sr₃WO₆, in space group P1."]}, "run_times": {"this_property": ["Our DFT code, r²SCAN single point with Bader charges (20 atoms, 140 k-points): 14 s on 16 vCPUs (AMD EPYC)."]}}